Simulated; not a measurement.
{"film": "amorphous In–Ga–Zn oxide (In:Ga:Zn = 1:3:2)", "defect": "an oxygen vacancy", "method": "Plane-wave PAW DFT in VASP 6.6.1, with the potentials In_d, Ga_d_GW, Zn, O and H, at 450 eV, in a periodic amorphous cell of about 72 metal atoms, made self-consistent at the one k-point (¼, ¼, ¼). Each run begins with a rough one in PBEsol, which in a charged cell gives a BRMIX warning, as it starts from neutral atoms. Every run is a single point at a structure that r²SCAN relaxed in our DFT code, in a cell that a learned potential had quenched. A defect's structure is a minimum from a search about one site. It needn't be the lowest there, nor its charge the stable one. The cell has one defect for about 100 O, and a uniform background cancels any charge. Its O are matched to the perfect film's by the least movement, which also names any vacant site, and a distance from the defect is from the nearest of that site and its H. r²SCAN and LAK are meta-GGAs, and HSE06 is a screened hybrid. A shift is a core electron's binding energy, as XPS sees it, less its element's mean in the perfect cell. An initial-state shift has no hole, and is that of the depth of r²SCAN's 1s level, for the metals too. A shift with the hole comes from the cost in total energy of taking an electron from one atom's O 1s, In 3d, Ga 2p or Zn 2p shell and out of the cell, while the valence electrons relax, without spin, and the atoms and the other core electrons are held. That cost less the 1s level's depth is set against its mean over eight O, or two atoms of that metal, drawn at random from the perfect cell, and the difference is added to the initial-state shift. A defect's cell is aligned with the perfect one on the levels of the half of the atoms that lie furthest from the defect. The atoms described are any hydroxyl's O, the nearest metal to any H on metal and, where electrons are trapped, the nearby metal or pair of metals whose spheres gain most s electrons in r²SCAN. Beside an H, those must also match the metals that hold the electrons in our DFT code. If that leaves no O or no metal, the most changed one is added, which is that within 4 Å whose 1s level the defect moves most, up or down. In, Ga and Zn count as bonded to O within 2.65, 2.35 and 2.5 Å, and to H within 2.45, 2.2 and 2.25, and H to O within 1.3.", "film's_making": "The film is modelled by 8 cubic, periodic and stoichiometric cells of 168 atoms, with no surface and no hydrogen of their own. A learned potential cooled each from a melt, at 10 K/ps from 1,900 to 700 K, at no pressure. r²SCAN relaxed the cells to zero pressure, though a cube keeps a shear stress of about 1 GPa, and aged them: it put a vacancy (neutral, and +2) or a proton at each O, or a hydride beside each metal atom, relaxed, undid that and relaxed again, and kept any form that was over 0.04 eV lower with no O–O or metal–metal bond. A wider search can still find lower ones. A sputtered or ALD film isn't made so, and its structure may differ.", "known_errors": "An initial-state shift can have the wrong sign beside a defect: in our first 450 or so defects, r²SCAN's hole added 0.4 to 1.0 eV at a hydroxyl, and took 0.3 to 1.0 eV from a metal with trapped electrons, 0.2 ± 0.1 from a hydride's metal and 0.1 ± 0.2 from an O beside a vacancy. Beside a charged defect that was alone, with no free carriers, the shifts would be roughly 0.2 eV higher for each positive charge and lower for each negative one, which can be 100% of them, and that isn't added. The few drawn atoms leave the zero of the shifts with a hole unsure by about 0.04 eV, or 8% of a shift of 0.5 eV. In five defects' cells, a cutoff of 600 eV or four k-points moved r²SCAN's shifts by at most 0.01 eV, or 2% of their mean size. Between gases, such shifts were within about 5% of those of PySCF with all electrons, though each metal had only two or three gases. No larger cell was tried, and no second code has repeated a film.", "lab_check": "Against hydroxyls' measured O 1s shifts in eight crystalline hydroxides and oxyhydroxides, r²SCAN's were 14% (0.16 eV) off on average, mostly too small, which passes our bar of 25%. LAK's and HSE06's were 12% off. In amorphous InGaZnO₄, ZnGa₂O₄ and ZnAl₂O₄, seven separations of O 1s from a metal's line, less the same in that metal's own oxide, were 92% (0.23 eV) off in r²SCAN, which misses that bar, though the sources themselves scatter by 0.1 to 0.3 eV. The shifts of metal–metal bonds in GaSe and InSe had the right sign and were 33% too small, but are too few for a test. No shift at a vacancy or a hydride was checked.", "series": "XPS shifts: oxygen vacancies in amorphous In–Ga–Zn oxide (In:Ga:Zn = 1:3:2)", "cell": {"name": "cell 2, site 167", "atoms_with_no_defect": "In12 Ga36 Zn24 O96", "side_Å": 12.81, "film's_density_g/cm³": 5.48}, "charge": "+2", "metals_about_the_vacant_site_in_the_perfect_film": "InGaZn", "atoms_within_4_Å_of_the_defect_or_described_below,_by_their_numbers_in_this_cell,_xyz_in_Å": "the vacant site: 0.00 0.00 0.00; In 4: 1.20 1.61 0.98; O 152: -1.21 1.96 0.81; Ga 40: -2.42 0.71 0.13; O 132: 0.57 0.36 2.46; Zn 52: 0.54 -1.57 2.07; O 96: 1.38 -2.28 0.42; O 101: -2.32 0.63 -1.71; Zn 64: 2.04 -1.81 -1.30; O 162: -2.88 -1.09 0.31; O 145: 2.57 1.76 -0.54; O 110: -0.34 2.91 -1.77; O 148: 0.64 -2.20 -2.67; O 137: -1.23 -2.57 2.19; Ga 44: -1.99 2.33 -2.27; Ga 33: -2.80 -1.68 2.08; O 111: 0.87 3.71 0.73; Ga 18: -0.84 3.79 -0.15; O 86: -1.08 -3.72 -0.69; O 158: 3.73 -0.79 -1.09", "about_this_form": ["The perfect film here is a lower form of the cell, to which the search for this defect led, though the drawn atoms are the first form's.", "The film doesn't go back once this defect is undone, so its changes include a lasting rearrangement."], "atoms": [{"line": "O 1s of atom 158", "is": "the most changed O within 4 Å", "neighbours_(and_how_many_O_each_metal_has)": "Ga at 1.87 Å (5 O), Ga at 1.90 Å (4 O), Zn at 1.98 Å (4 O)", "from_the_defect_Å": 3.96, "in_the_perfect_film": "Ga at 1.84 Å (5 O), Ga at 1.85 Å (4 O), In at 2.21 Å (5 O)", "moved_from_there_Å": 0.39, "initial-state_shift_in_r²SCAN_eV": 0.3, "of_which_the_change_from_the_perfect_film_eV": 0.68, "shift_with_the_hole_eV": {"r²SCAN": 0.25, "LAK": 0.26, "HSE06": 0.25}}, {"line": "Zn 2p of atom 52", "is": "the most changed metal within 4 Å", "neighbours": "O at 1.97, 1.97, 2.01 and 2.04 Å; nearest metal Zn at 3.02 Å", "from_the_defect_Å": 2.65, "in_the_perfect_film": "O at 1.92, 1.94, 1.95 and 2.09 Å; nearest metal Zn at 2.86 Å", "moved_from_there_Å": 1.0, "initial-state_shift_in_r²SCAN_eV": -0.46, "of_which_the_change_from_the_perfect_film_eV": -0.35, "shift_with_the_hole_eV": {"r²SCAN": -0.57, "LAK": -0.62, "HSE06": -0.57}}], "other_atoms_within_4_Å": {"columns": "the atom (and its neighbours), its distance from the defect in Å, its initial-state shift in r²SCAN, and the change in that from the perfect film, in eV", "rows": ["In 4 (5 O, was 6 O) 2.23 0.23 0.26", "O 152 (InGa2Zn, was Ga2Zn) 2.44 0.35 0.20", "Ga 40 (4 O) 2.53 0.57 0.33", "O 132 (In2Zn) 2.55 -0.39 0.15", "O 96 (Zn3, was GaZn2) 2.70 -0.67 -0.47", "O 101 (Ga2Zn) 2.95 0.08 0.17", "Zn 64 (4 O) 3.02 0.47 0.18", "O 162 (Ga3) 3.09 0.67 0.17", "O 145 (InGa2) 3.16 -0.10 0.52", "O 110 (Ga2Zn) 3.42 -0.64 -0.10", "O 148 (Ga2Zn) 3.52 0.22 -0.19", "O 137 (Ga2Zn) 3.59 -0.07 -0.27", "Ga 44 (4 O) 3.82 -0.14 0.20", "Ga 33 (4 O) 3.87 0.12 -0.10", "O 111 (InGaZn, was InGa2Zn) 3.87 -0.38 -0.43", "Ga 18 (6 O, was 4 O) 3.89 -0.25 -0.08", "O 86 (Ga2Zn, was Ga2Zn2) 3.94 -0.30 -0.60"]}, "initial-state_shifts_in_r²SCAN_of_the_cell's_95_O": {"mean_change_from_the_perfect_film_of_the_12_within_4_Å_eV": -0.01, "greatest_eV": {"here": 1.11, "at_the_same_sites_in_the_perfect_film": 1.11}, "number_over_+0.8_eV": {"here": 5, "at_the_same_sites_in_the_perfect_film": 3}}, "rough_addition_to_the_shifts_beside_the_defect_if_it_were_alone,_with_no_background_or_free_carriers,_as_a_point_charge_in_the_film's_calculated_static_permittivity_eV": 0.46, "mean_seconds_for_one_hole_on_16_vCPUs,_with_the_last_two_starting_from_r²SCAN's_orbitals": {"the start in PBEsol": 238, "r²SCAN": 440, "LAK": 398, "HSE06": 2738}, "run_times": ["r²SCAN ground state, with core levels and field gradients, in VASP, 2 runs (167 to 168 atoms): 567 to 677 s each on 16 vCPUs (Intel Xeon).", "single points with a core hole in r²SCAN, then LAK, then HSE06, in VASP, 2 runs (167 atoms): 3,712 to 3,920 s each on 16 vCPUs (AMD EPYC).", "LAK ground state, with core levels and field gradients, in VASP (167 atoms): 755 s on 16 vCPUs (Intel Xeon).", "HSE06 ground state, with core levels and field gradients, in VASP (167 atoms): 3,490 s on 16 vCPUs (AMD EPYC)."]}